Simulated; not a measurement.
{"formula": "ZnSnO3", "space_group": "R3c", "property": "point defect", "of": {"defect": "O vacancy"}, "method": {"name": "DD-RSH-CAM supercell at one k-point, with the atoms held where r²SCAN left them after a search in PBEsol, and corrected for its size", "program": "VASP 6.6.1, with our DFT code for the band gap and the permittivities, and pydefect 0.10.1 for the correction", "known_error": "Seven anion vacancies' levels were 0.2 eV from measured ones on average."}, "notes": ["Charges from +2 to 0 were calculated, in a supercell of 80 atoms whose images lie 10.5 Å apart. There, at one mean-value k-point, away from Γ, VASP relaxed seven defect structures with PBEsol, and then, with r²SCAN, the best at each charge that the defect held. A relaxation stops, often at its first step in the second functional, once it is predicted to gain under 4 meV more in the first or 8 meV in the second, and that gain is counted. One that runs out of steps may have up to 50 meV left. The size correction (after Kumagai and Oba) uses a static permittivity of 13 to 22 by axis.", "VASP then ran DD-RSH-CAM on four of the defect's structures and on the perfect cell, with the atoms held. Those are the states that were stable in r²SCAN or might become so, and the hybrid hasn't tested any other charge. The valence-band top is the perfect cell's highest level, moved by r²SCAN's step from its k-point to the true top, and the gap of 4.4 eV is DD-RSH-CAM's by our DFT code. These values leave out spin–orbit coupling, which hardly changes the ground state's gap. DD-RSH-CAM's share of exact exchange falls from 100% at short range to 23% at long range, which is the inverse of the crystal's electronic permittivity, and is half way between at 0.3 Å.", "In our tests on nine oxides of Zn, Cd or main-group metals, DD-RSH-CAM's gap was always wider than the measured one, by 0.7 eV on average. So this gap may be too wide, and levels may lie nearer one edge or both than is given.", "The remaining notes are on the crystal's structure and ground state.", "The gap of an oxide of Zn, Cd, In or tetravalent Sn in r²SCAN is often half the real one."], "caution": "Some of these results are doubtful; see the notes after them.", "structure": {"cell": {"a": 5.27, "c": 14.02}, "sites": [["Zn", "6a", 0, 0, 0], ["Sn", "6a", 0, 0, 0.2179], ["O", "18b", 0.0358, 0.3569, 0.2876]], "relaxed_in": "r²SCAN", "starting_structure": "a calculated one from the Materials Project"}, "values": {"host_band_gap_eV": 4.37, "stable_charges": [2, 0], "further_charges_may_be_stable": true, "transition_levels": [{"charges": "+2/0", "above_valence_band_eV": 3.51, "below_conduction_band_eV": 0.86}]}, "ground_state": {"method": "r²SCAN", "program": "our DFT code", "energy_above_hull_meV_per_atom": 32, "magnetic_order": "none"}, "notes_on_the_results": {"notes": ["As the Fermi level rises through the gap, the defect's charge goes from +2 to 0. (+2/0) lies 3.51 eV above the valence-band top and 0.86 eV below the conduction-band bottom. It takes more than one electron at once, but there the charge +1 lies 0.01 eV higher, so near that a negative U isn't shown. No negative state was found to be stable in the gap.", "Counting from the valence-band top, the study from r²SCAN's energies, in HSE06's gap of 3.1 eV, has (+2/+1) at 2.26 eV; (+1/0) unsettled at 2.78 eV. That puts (+2/+1) 0.88 eV below HSE06's conduction-band bottom. That study's energy at a charge of +1 isn't plain r²SCAN's, whose self-interaction tends to spread a carrier. The trapped electron's energy is taken from its orbital, as calculated in the same structure without that carrier. Not all of that study's levels are settled.", "At a charge of +2, its 2 nearest Zn (at first 1.99 to 2.33 Å away) move about 0.2 Å outwards, and its 2 nearest Sn (at first 2.04 to 2.10 Å away) move about 0.25 Å outwards. At a charge of 0, its 2 nearest Zn (at first 1.99 to 2.33 Å away) move about 0.05 Å outwards, and its 2 nearest Sn (at first 2.04 to 2.10 Å away) move by up to 0.3 Å inwards.", "At a charge of +1, DD-RSH-CAM leaves a force of 0.8 eV/Å, net of any in the perfect cell, on an atom of a localised state that misses being stable by 0.01 eV, so that state might gain up to some tenths of an eV by relaxing. With self-interaction taken out, the study in r²SCAN traps an electron 0.88 eV from the conduction-band bottom, at a charge of +1. Methods can differ by half an eV or more on such a carrier, even on one structure.", "No run was made at a negative charge, since the search stops where PBEsol shows no level of the defect's own for more electrons, so such a state isn't ruled out.", "The remaining notes are on the crystal's structure and ground state.", "Only estimates put some other structures of this formula higher, so one may still be lower. They rest partly on a stored DFT result in VASP's r²SCAN+rVV10, shifted by a fit to the scale of our DFT code's r²SCAN, and partly on a structure that a learned potential relaxed, and DFT didn't."]}, "run_times": {"this_property": ["Our DFT code, r²SCAN DFPT permittivity and Born charges with their ground state (10 atoms, 5×5×5 k-mesh, further k-points of its own for the field's response): 27 s on 4 vCPUs (AMD EPYC 9R45).", "Our DFT code, RPA@r²SCAN dielectric matrix at one q-point with its ground state (10 atoms, 4 k-points, 1,009 empty bands, 150 eV screening cutoff): 10 s on 16 vCPUs (AMD EPYC).", "Our DFT code, DD-RSH-CAM single point (10 atoms, 108 k-points): 27 s on 16 vCPUs (AMD EPYC).", "Our DFT code, r²SCAN single point (10 atoms, 108 k-points): 4 s on 4 vCPUs (AMD EPYC).", "Our DFT code, HSE06 single point (10 atoms, 108 k-points): 14 s on 16 vCPUs (Intel Xeon).", "Our DFT code, r²SCAN single point with band energies (10 atoms, 196 k-points, bands at 4 k-points): 5 s on 4 vCPUs (AMD EPYC).", "Our DFT code, r²SCAN DFPT Γ-point phonons, permittivity and Born charges with their ground state (10 atoms, 5×5×5 k-mesh, further k-points of its own for the field's response): 28 s on 16 vCPUs (AMD EPYC).", "pydefect, finite-size charge corrections, 12 runs: 2 s each on 4 vCPUs, summing to 24 s.", "Its runs, timed or not, include those on the perfect crystal, and the semilocal search for the defect's structures."]}}